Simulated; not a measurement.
{"formula": "WPt", "space_group": "Amm2", "property": "electric field gradients and quadrupole couplings", "method": {"name": "r²SCAN", "program": "dft", "known_error": "These runs use's own PAW data, which differ from the ground state's."}, "notes": ["The gradients are for atoms at rest. Vzz is the tensor's principal value of largest size. A site's number counts its element's sites in the structure's order.", "Spin–orbit coupling is left out, which can move the gradients at and beside W and Pt. In our tests it moved some heavy elements' by next to nothing, and Bi's in Bi₂Se₃ by over half."], "caution": "Some of these results are doubtful; see the notes after them.", "structure": {"cell": {"a": 4.49, "b": 8.467, "c": 4.845}, "sites": [["W", "2a", 0, 0, 0], ["W", "4e", 0.5, 0.168, 0.1487], ["Pt", "2b", 0.5, 0, 0.6422], ["Pt", "4d", 0, 0.1686, 0.486]], "relaxed_in": "r²SCAN", "starting_structure": "a calculated one from the Alexandria database"}, "values": {"sites": {"W1": {"Vzz_1e21_V_per_m2": -26.8, "asymmetry": 0.28}, "W2": {"Vzz_1e21_V_per_m2": -6.11, "asymmetry": 0.64}, "Pt1": {"Vzz_1e21_V_per_m2": 2.53, "asymmetry": 0.55, "Vzz_axis": "along a"}, "Pt2": {"Vzz_1e21_V_per_m2": 7.54, "asymmetry": 0.57, "Vzz_axis": "along its bonds to Pt and W"}}}, "ground_state": {"method": "r²SCAN", "program": "dft", "energy_above_hull_meV_per_atom": 79, "magnetic_order": "none"}, "notes_on_the_results": {"notes": ["By Löwdin's projections in the DFT code, Pt1's d orbitals hold 8.83 electrons, and dxy + dx²−y² − (dxz + dyz)/2 − dz² is −0.07, with z along the axis of Vzz; Pt2's d orbitals hold 8.82 electrons, and dxy + dx²−y² − (dxz + dyz)/2 − dz² is 0.00, with z along the axis of Vzz. These counts move charge from anions to cations, so they compare only between sites with like neighbours, and to about 0.03 electron. A positive imbalance makes Vzz more positive, but uneven p orbitals, which aren't counted, often outweigh it.", "The gradient at Pt1 and Pt2 is what is left of large parts that cancel.", "At W1 and W2, a coarser mesh of k-points may change the gradient by up to a quarter, or by 0.04 × 10²¹ V/m² where it is small.", "We haven't compared a gradient at W1, W2, Pt1 and Pt2 with measurement, so the known error doesn't cover it.", "The remaining notes are on the crystal's structure and ground state.", "Another structure of this formula, one built by analogy with a form of MoPt, in space group Pmma, lies 60 meV per atom below the crystal."]}, "run_times": {"this_property": ["r²SCAN single point with electric field gradients (6 atoms, 4,320 k-points): 4.2 min on 4 vCPUs (Intel Xeon).", "r²SCAN single point with electric field gradients on a coarser k-mesh as a check (6 atoms, 2,160 k-points): 52 s on 4 vCPUs (Intel Xeon).", "r²SCAN single point (6 atoms, 1,000 k-points): 46 s on 4 vCPUs (Intel Xeon).", "Together these used 23 vCPU-minutes."]}}